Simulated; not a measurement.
{"formula": "Y3Mg3PdGa2", "space_group": "P-62m", "property": "vacancy", "of": {"defect": "Y vacancy", "ends_as": "Mg on Y's site beside a vacancy of Mg", "charge": 0}, "method": {"name": "r²SCAN supercell, relaxed in a fixed cell", "program": "dft", "known_error": "In 25 pure metals the vacancy's energy was 0.3 eV from the measured one on average and up to 1.1 eV off; no alloy or metallic compound was checked, and of magnetic compounds only two oxides, whose O vacancies were 0.3 and 0.9 eV too high."}, "notes": ["It is in a supercell of 54 atoms that repeats every 11.3 Å.", "In the compound the chemical potential of Y is at most its element's, and wherever it is lower, the vacancy costs less by as much."], "values": {"formation_energy_with_its_atom_put_in_its_element_eV": 3.17, "the_same_with_no_atom_moved_eV": 3.71, "element_as": "hcp Y (space group P6_3/mmc, ferromagnetic in r²SCAN, unlike the real metal; the moments lower that metal by about 40 meV per Y atom)", "change_of_net_moment_muB": 0.0}, "structure": {"cell": {"a": 7.324, "c": 4.312}, "sites": [["Y", "3f", 0.4152, 0, 0], ["Mg", "3g", 0.7601, 0, 0.5], ["Pd", "1a", 0, 0, 0], ["Ga", "2d", "1/3", "2/3", 0.5]], "relaxed_in": "r²SCAN", "starting_structure": "a calculated one from the Open Quantum Materials Database"}, "ground_state": {"method": "r²SCAN", "program": "dft", "energy_above_hull_meV_per_atom": 0, "magnetic_order": "none"}, "notes_on_the_results": {"notes": ["Relaxing moves the nearest atoms: 1 Pd by 0.05 Å outwards; 4 Ga by under 0.01 Å; 6 Mg by between 3.31 Å inwards and 0.02 Å outwards. One Mg atom moves into the empty site and leaves its own, so the defect is an antisite beside a vacancy of Mg. The distances that shorten by 0.4 Å or more, to under 3.6 Å, are 1 Ga–Mg from 6.29 to 3.09 Å, 1 Mg–Mg from 6.55 to 3.32 Å, 1 Ga–Mg from 5.17 to 3.10 Å, 1 Mg–Mg from 5.28 to 3.33 Å, 1 Ga–Mg from 4.58 to 3.10 Å, 1 Mg–Mg from 4.31 to 3.36 Å and 1 more, which may include new bonds.", "A learned potential (PET-OMat) gave DFT its first guess, and found no other low minimum by pushing the atoms around this vacancy. The potential also relaxed nearby atoms of other elements into the empty site. Only its lowest result was a further starting structure for DFT, with one Mg moved in from 3.4 Å away. That led to the lowest form. A form with the site still empty could persist behind a barrier, which wasn't calculated. Such a search can miss a still lower form. Also relaxed: the same site from its first guess, 0.43 eV higher (its largest move is Pd's 0.19 Å)."]}, "run_times": {"this_property": ["The learned potential PET-OMat, relaxations of a supercell with a vacancy (53 atoms, 1 defect position): 31 s on 16 vCPUs (AMD EPYC).", "r²SCAN relaxation in a fixed cell (53 atoms, 3×3×3 k-mesh, 4 steps): 2.0 min on 16 vCPUs (Intel Xeon).", "r²SCAN single point, 4 runs (53 atoms): from 74 s (3×3×3 k-mesh) to 6.3 min (3×3×3 k-mesh, spin-polarised) on 16 vCPUs (Intel Xeon), summing to 15 min.", "r²SCAN single point, 2 runs (9 atoms): 26 s (162 k-points) and 67 s (750 k-points) on 4 vCPUs (Intel Xeon).", "r²SCAN relaxation in a fixed cell, 2 runs (3×3×3 k-mesh, 4 steps): 3.6 min (54 atoms) and 10 min (53 atoms) on 16 vCPUs (Intel Xeon).", "r²SCAN single point, 3 runs (53 atoms): from 3.4 min (3×3×3 k-mesh, spin-polarised) to 19 min (5×5×5 k-mesh) on 16 vCPUs (Intel Xeon), summing to 30 min.", "Together these used 16 vCPU-hours.", "Its runs, timed or not, include those on the perfect crystal, but not any shared ones behind its element's energy.", "Besides those, the learned potential PET-OMat, relaxations with an atom of another element moved into the empty site: 8 min on 16 vCPUs (AMD EPYC), for 64 vacancies at once."]}}